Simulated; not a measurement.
{"formula": "NaLaEuF6", "space_group": "P3", "property": "magnetocrystalline anisotropy and orbital moments", "method": {"name": "r²SCAN with spin–orbit coupling, in the projected form, by second variation, and then self-consistently", "program": "dft", "known_error": "On insulators of Gd and Eu in our tests, the results that passed our checks missed the measured anisotropy by up to 0.4 meV for each such atom. r²SCAN has no unique form for spins that can tilt. On 60 random magnets with small cells, in the DFT code but with older PAW data and coarser k-meshes, the spin–orbit part in its multicollinear form, which we trust less, differed from the projected form's by a median of 21%, and had the other sign for 6."}, "notes": ["These values belong to the calculated collinear order, which may well not be the real one, and another order would have others.", "A half-filled f shell has next to no orbital moment, so its own anisotropy is small. In our tests on gadolinium and on compounds of it and of europium, the results that passed our checks missed the measured anisotropy by up to 0.4 meV for each such atom in insulators, in r²SCAN, and by up to 1.8 in metals, in PBEsol. Semilocal functionals put europium's filled f levels too high, so where they come near the Fermi level the miss can be larger. In our tests on its compounds they mostly came so near that no result passed them.", "The anisotropy is for 0 K, and includes the dipolar energy. We haven't tested the orbital moments against measurements.", "The remaining notes are on the crystal's structure and ground state.", "r²SCAN can make the volume of a compound of divalent Eu 5% too small.", "r²SCAN puts europium's filled 4f states too high, so the real gap may be much wider than r²SCAN's.", "r²SCAN can choose the wrong magnetic order, or give one to a crystal that really has none."], "caution": "Some of these results are doubtful; see the notes after them.", "structure": {"cell": {"a": 6.177, "c": 3.846}, "sites": [["Na", "1a", 0, 0, 0], ["La", "1b", "1/3", "2/3", 0.2826], ["Eu", "1c", "2/3", "1/3", 0.7649], ["F", "3d", 0.094, 0.3908, 0.7809], ["F", "3d", 0.3766, 0.2996, 0.2666]], "relaxed_in": "r²SCAN", "starting_structure": "a guess, made by putting other elements into another crystal's structure, and relaxing or resizing it with learned potentials"}, "values": {"anisotropy_constant_MJ_per_m3": -0.15, "anisotropy_energy_meV_per_magnetic_atom": -0.12, "easy_plane_at_right_angles_to": "c", "direction_is_clear_of_the_known_error": false, "spin_magnetisation_T": 0.64, "orbital_moments_μB": {"spins along c": {"La": -0.003, "Eu": -0.027}, "spins along a": {"La": -0.006, "Eu": -0.032}}}, "ground_state": {"method": "r²SCAN", "program": "dft", "energy_above_hull_meV_per_atom": 0, "magnetic_order": "ferromagnetic", "kind_of_order_is_decided_in_this_method": false}, "notes_on_the_results": {"notes": ["Spin–orbit coupling is added to the collinear state by second variation, and then self-consistently. In r²SCAN the spin moments within atomic spheres are Eu 6.76 μB. Without spin–orbit coupling, and on a rough k-mesh, the gap is about 0.7 eV. With the coupling, the narrowest in the self-consistent runs is 0.39 eV.", "The spins come out lying in the plane at right angles to c. Along c they cost 0.121 meV per magnetic atom more, so K = −0.152 MJ/m³. K is less than semilocal functionals can miss by for half-filled f shells, so which direction is easier isn't settled.", "In meV per magnetic atom, the energy along a less that along c is made of −0.245 from spin–orbit coupling in second variation, +0.024 from making it self-consistent and +0.101 from the dipolar fields between the atoms (without a sample's shape). Half the change in each element's spin–orbit energy is Na +0.000, La −0.078, Eu −0.215, F −0.004. That splits what two elements cause together equally between them, and would add up to the first part if second order were exact.", "Orbital moments are means over a site's atoms, projected on orthogonalised (Löwdin) atomic orbitals, in second variation, and positive where parallel to the atom's spin.", "The anisotropy field 2|K|/M would be 0.60 T, but no field, magnetic hardness or energy product is given as a value, since K's sign isn't settled.", "The dipolar part is summed over the spin density of the run without spin–orbit coupling. It leaves out each atom's field on itself, taking an atom to be all the points that lie nearest to it. With touching spheres as the atoms, it would be +0.100 meV per magnetic atom, in place of +0.101.", "In its projected form, r²SCAN sees the spin density only along the direction that is being tested, so a tilt of the spins away from that direction has no exchange field.", "The finest k-mesh has 1,152 points, with a smearing of 0.05 eV. The directions are compared by their free energies at that smearing. The PAW data and the cutoff, of 627 eV, are the defaults of the DFT code.", "The remaining notes are on the crystal's structure and ground state.", "The magnetic order is undecided, since the lowest states are too close to rank with confidence."]}, "run_times": {"this_property": ["r²SCAN single point (9 atoms, 144 k-points, spin-polarised): 49 s on 16 vCPUs (Intel Xeon).", "NumPy and SciPy, dipolar sum over the spin density: 8 s on 16 vCPUs (Intel Xeon).", "r²SCAN single point with force-theorem magnetic anisotropy, continued from the converged state (9 atoms, 144 k-points, 1,152-point k-mesh for the non-self-consistent bands, spin-polarised): 3.4 min on 16 vCPUs (Intel Xeon).", "r²SCAN+SOC single point, 2 runs (9 atoms, 1,152 k-points, non-collinear): 4.2 to 14 min each on 16 vCPUs (Intel Xeon).", "Together these used 6.1 vCPU-hours."]}}